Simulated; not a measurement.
{"formula": "Sr6S5", "space_group": "C2/m", "property": "band gap under pressure", "method": {"name": "r²SCAN+rVV10, from cells of slightly less and more volume with the shape and atoms relaxed, at 0 K", "program": "dft", "known_error": "In our tests of r²SCAN on nine mostly stiff crystals without moments, the gap's dE/d ln V was on average 1.0 eV from the measured one and its dE/dP 7 meV per GPa, though a soft crystal's error per GPa can be many times that."}, "caution": "The crystal's structure or ground state is in some doubt; see the notes after the results.", "values": {"gap_slope_with_pressure_meV_per_GPa": -35.3, "gap_slope_with_log_volume_eV": 1.58, "least_direct_gap_slope_with_log_volume_eV": 1.72, "hydrostatic_bulk_modulus_GPa": 44.9}, "structure": {"cell": {"a": 7.369, "b": 12.763, "c": 7.371, "beta": 109.5}, "sites": [["Sr", "4i", 0.25, 0, 0.7505], ["Sr", "8j", 0.2503, 0.1666, 0.2505], ["S", "2a", 0, 0, 0], ["S", "4g", 0, 0.3324, 0], ["S", "4h", 0, 0.1665, 0.5]], "relaxed_in": "r²SCAN+rVV10", "starting_structure": "a calculated one from the Alexandria database"}, "ground_state": {"method": "r²SCAN+rVV10", "program": "dft", "energy_above_hull_meV_per_atom": 41, "band_gap_eV": 0.35, "magnetic_order": "none"}, "notes_on_the_results": {"notes": ["With 1% less and more volume (steps of 0.01 in ln V), and the shape and atoms relaxed, the pressure changes by +0.46 and −0.44 GPa, which is a bulk modulus of 44.9 GPa. Each 1% of volume changes a by 0.33%, b by 0.34% and c by 0.33%, and the angles too.", "The r²SCAN+rVV10 gap changes by −16 meV when squeezed and by +15 meV when stretched, so dE/d ln V is 1.58 eV and dE/dP is −35.3 meV per GPa.", "The least direct gap changes by −18 meV when squeezed and by +17 meV when stretched, so its dE/d ln V is 1.72 eV and its dE/dP is −38.4 meV per GPa.", "The remaining notes are on the crystal's structure and ground state.", "In r²SCAN+rVV10, a gap as narrow as this crystal's is often half the real one, or less."]}, "run_times": {"this_property": ["r²SCAN+rVV10 relaxation in a fixed cell, 7 runs (11 atoms, 5×5×5 k-mesh): from 10 s to 18 s (both of those: 3 steps) on 16 vCPUs (AMD EPYC), summing to 88 s.", "r²SCAN+rVV10 single point with band energies, 3 runs (11 atoms): from 6 s (80 k-points, bands at 27 k-points) to 10 s (84 k-points, bands at 59 k-points) on 16 vCPUs (AMD EPYC), summing to 26 s.", "Together these used 30 vCPU-minutes."]}}